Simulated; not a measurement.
{"formula": "LaBSe3", "space_group": "P2_1/c", "property": "orbital make-up of the electronic states", "method": {"name": "r²SCAN, with Löwdin's projections of the states", "program": "our DFT code", "known_error": "In our tests on 61 crystals, our DFT code and VASP agreed within 0.05 eV on a centre and 1 point on a share nine times in ten, but another choice of orbitals often changes a share by 10 to 60% of itself, and typically moves a centre by 0.1 eV, or by 0.3 for an early metal's d and 0.7 for a metal's p."}, "notes": ["Our DFT code projects the states on free atoms' orbitals, made orthogonal by Löwdin's method, and our own script averages over energy, so counts and shares are approximate.", "A shell's centre is the mean energy of the middle 80% of its filled states, over all its element's atoms, and its marks are the means around their 10% and 90% points. Its count includes its share of the bonds, so a formally empty shell has one too.", "Energies are from the valence-band top, and states are counted down to −12 eV, or −17 for La 5d, B 2p and Se 4p. A shell may have gaps between its marks, so its centre is a mean and needn't be a level. Weight in a distant band can pull a mark far out, and the centre too.", "The shares of the highest filled and the lowest empty state are means over any states that are degenerate with them. Those within 0.3 eV can differ, since a flatter band nearby can outweigh that state.", "The rest of the states lies in shells that aren't named, such as most elements' outer s, or in no orbital, as between the atoms. Most metals' empty p shells aren't projected on, so their neighbours' counts and shares take in part of that weight.", "The d shell of La is wide enough to take in part of the neighbours' states, so its weight in the filled states can be too high.", "The f shell of La is empty in the free atom, so its count is mixed in from other states, and its weight in the filled states depends much on the projection.", "r²SCAN puts the empty f levels of La too low, so their share of the lowest empty states can be too high.", "These states are calculated without spin–orbit coupling, which would split Se 4p.", "The remaining notes are on the crystal's structure and ground state.", "The gap in r²SCAN is typically 20 to 30% too narrow, by our tests."], "values": {"filled_shells": {"La 5d": {"electrons_per_atom": 1.7, "centre_eV": null, "lower_mark_eV": null, "upper_mark_eV": -1.1}, "La 4f": {"electrons_per_atom": 0.2, "centre_eV": -1.67, "lower_mark_eV": -3.6, "upper_mark_eV": -0.7}, "B 2p": {"electrons_per_atom": 2.3, "centre_eV": null, "lower_mark_eV": null, "upper_mark_eV": -1.2}, "Se 4p": {"electrons_per_atom": 4.3, "centre_eV": -2.66, "lower_mark_eV": -5.7, "upper_mark_eV": -1.0}}, "shares_within_0.3_eV_of_the_valence_band_top_percent": {"Se 4p": 70, "B 2p": 16, "La 5d": 6, "La 4f": 2, "the rest": 5}, "shares_within_0.3_eV_of_the_conduction_band_bottom_percent": {"Se 4p": 69, "La 5d": 13, "La 4f": 9, "B 2p": 1, "the rest": 7}, "shares_of_the_highest_filled_state_percent": {"Se 4p": 75, "B 2p": 16, "La 5d": 4, "La 4f": 1, "the rest": 5}, "shares_of_the_lowest_empty_state_percent": {"Se 4p": 64, "La 5d": 21, "La 4f": 7, "B 2p": 1, "the rest": 7}}, "structure": {"cell": {"a": 5.908, "b": 8.175, "c": 11.075, "beta": 115.64}, "sites": [["La", "4e", 0.1705, 0.1111, 0.2334], ["B", "4e", 0.1172, 0.5602, 0.0546], ["Se", "4e", 0.0205, 0.2037, 0.9432], ["Se", "4e", 0.3095, 0.023, 0.7495], ["Se", "4e", 0.3785, 0.6279, 0.9856]], "relaxed_in": "r²SCAN", "starting_structure": "a calculated one from the Alexandria database"}, "ground_state": {"method": "r²SCAN", "program": "our DFT code", "energy_above_hull_meV_per_atom": 99, "magnetic_order": "none"}, "notes_on_the_results": {"notes": ["Part of La 5d lies far down, among the s bands, which pull its lower mark down to −11.3 eV, and can pull its centre too, which comes out at −3.27 eV, so neither is given as a value.", "Part of B 2p lies far down, among the s bands, which pull its lower mark down to −12.8 eV, and can pull its centre too, which comes out at −5.21 eV, so neither is given as a value."]}, "run_times": {"this_property": ["Our DFT code, r²SCAN single point with density of states (20 atoms, 45 k-points, 420-point k-mesh for the density of states): 65 s on 16 vCPUs (AMD EPYC)."]}}